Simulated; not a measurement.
{"formula": "FeV(PO4)2(OH)2", "space_group": "P-1", "property": "magnetic ordering temperature, exchange couplings and magnons", "method": {"name": "r²SCAN+U (U = 2.5 eV on Fe and 1 eV on V) fit to collinear orders' energies, with a classical Monte Carlo", "program": "The DFT code and UppASD 6.0.2", "known_error": "On oxides and fluorides with a U it was mostly too low, and came within a quarter of the measured ordering temperature for 7 of 9 in our first test but only 1 of 11 in a second, where it gave 0.1 to 2 times the measured one, and it was far too high for a ferromagnetic iodide."}, "notes": ["The couplings are from the energies of collinear orders, with the relaxed crystal held. 14 runs were made, in cells of up to 32 atoms. The k-meshes have 30 to 48 points.", "They are fitted to E = −Σ J e·e over pairs of unit vectors, so a positive J favours parallel spins. There are 7 couplings, out to 7.4 Å, which take in those of longer bonds. The fit has no separate term for one bond within that reach, at 7.37 Å, so its coupling is either missing or taken in by others. They have as many terms as there are energies, so nothing tests the fit.", "The magnons are from linear spin-wave theory without anisotropy.", "The Curie–Weiss temperature is much rougher than an ordering temperature, and can have the wrong sign where couplings compete.", "A coupling's neighbours are the number of such pairs that an atom of its first site has, on average.", "With the same couplings, quantum spins S would have mean-field and Curie–Weiss temperatures (S + 1)/S times as large as these classical ones.", "With a U the couplings and magnons may still be too strong. Classical spins order too low, which can hide that in the temperature.", "The remaining notes are on the crystal's structure and ground state.", "In our tests on oxides, the gap in r²SCAN with a U missed measured ones by 0.5 eV on average, and was about as often too wide as too narrow.", "r²SCAN+U can choose the wrong magnetic order, or give one to a crystal that really has none."], "values": {"neel_temperature_K": null, "mean_field_temperature_K": 32, "curie_weiss_temperature_K": -34, "model_keeps_the_order": true, "magnon_bandwidth_meV": 3.4, "fastest_magnon_speed_km_per_s": 3.1, "slowest_magnon_speed_km_per_s": 0.38, "mean_spins_with_what_they_induce_μB": {"Fe": 5.0}, "chief_couplings": [{"pair": "Fe–Fe", "distance_Å": 5.02, "neighbours": 2, "spins": "opposed", "J_meV": -0.17}, {"pair": "Fe–Fe", "distance_Å": 5.12, "neighbours": 2, "spins": "opposed", "J_meV": -1.4}, {"pair": "Fe–Fe", "distance_Å": 6.96, "neighbours": 2, "spins": "parallel", "J_meV": -0.08}, {"pair": "Fe–Fe", "distance_Å": 7.19, "neighbours": 2, "spins": "parallel", "J_meV": -0.04}, {"pair": "Fe–Fe", "distance_Å": 7.28, "neighbours": 2, "spins": "opposed", "J_meV": -0.07}, {"pair": "Fe–Fe", "distance_Å": 7.28, "neighbours": 2, "spins": "parallel", "J_meV": -0.02}, {"pair": "Fe–Fe", "distance_Å": 7.4, "neighbours": 2, "spins": "opposed", "J_meV": -2.64}]}, "structure": {"cell": {"a": 5.022, "b": 5.117, "c": 7.192, "alpha": 109.74, "beta": 107.94, "gamma": 93.28}, "sites": [["Fe", "1a", 0, 0, 0], ["V", "1f", 0.5, 0, 0.5], ["H", "2i", 0.4682, 0.844, 0.7783], ["P", "2i", 0.1364, 0.3865, 0.7503], ["O", "2i", 0.1561, 0.704, 0.8169], ["O", "2i", 0.1672, 0.7646, 0.4138], ["O", "2i", 0.1879, 0.2822, 0.9297], ["O", "2i", 0.3463, 0.3056, 0.633], ["O", "2i", 0.3724, 0.0706, 0.2475]], "relaxed_in": "r²SCAN+U (U = 2.5 eV on Fe and 1 eV on V)", "starting_structure": "a calculated one from the Alexandria database"}, "ground_state": {"method": "r²SCAN+U", "program": "dft", "energy_above_hull_meV_per_atom": 33, "magnetic_order": "antiferromagnetic"}, "notes_on_the_results": {"notes": ["All of one atom's couplings add up to: Fe +8.28 meV. In such a sum each counts as positive where it favours this order. In the model, parallel spins lie 8.6 meV per spin above this order, with the structure held.", "In the model this order is stable against every small turn, so no spiral, canting or other order lies lower.", "In a classical Monte Carlo (UppASD) it orders at 18 K, against 32 K in mean field. In one direction the order has next to no stiffness, so the Monte Carlo's figure depends much on the shape of the sample that was simulated, and isn't given as a value."]}, "run_times": {"this_property": ["r²SCAN+U single point, 14 runs (32 atoms, spin-polarised): from 9 s to 21 s (both of those: 30 k-points) on 16 vCPUs (Intel Xeon), summing to 3.3 min.", "UppASD, classical Heisenberg Monte Carlo temperature scan with the model's ground state and spin waves (2 spins and 14 couplings per cell, supercells of some thousands of spins): 31 s on 16 vCPUs (AMD EPYC).", "Together these used 62 vCPU-minutes."]}}